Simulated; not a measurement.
{"formula": "SrRhPdGe2", "space_group": "P4/nmm", "property": "orbital make-up of the electronic states", "method": {"name": "r²SCAN, with Löwdin's projections of the states", "program": "our DFT code", "known_error": "In our tests on 61 crystals, our DFT code and VASP agreed within 0.05 eV on a centre and 1 point on a share nine times in ten, but another choice of orbitals often changes a share by 10 to 60% of itself, and typically moves a centre by 0.1 eV, or by 0.3 for an early metal's d and 0.7 for a metal's p."}, "notes": ["Our DFT code projects the states on free atoms' orbitals, made orthogonal by Löwdin's method, and our own script averages over energy, so counts and shares are approximate.", "A shell's centre is the mean energy of the middle 80% of its filled states, over all its element's atoms, and its marks are the means around their 10% and 90% points. Its count includes its share of the bonds, so a formally empty shell has one too.", "Energies are from the Fermi level, and states are counted down to −12 eV, or −17 for Ge 4s and Ge 4p. A shell may have gaps between its marks, so its centre is a mean and needn't be a level. Weight in a distant band can pull a mark far out, and the centre too.", "Densities of states are of both spins, and are converged to about 5%, except beside narrow peaks and in dips. Those at the Fermi level are averaged over about 0.1 eV, so beside a steep edge they take in its tail.", "The rest of the states lies in shells that aren't named, such as most elements' outer s, or in no orbital, as between the atoms. Most metals' empty p shells aren't projected on, so their neighbours' counts and shares take in part of that weight.", "The empty d shell of Sr is projected on for the shares, and not for the counts.", "The d shell of Sr is wide enough to take in part of the neighbours' states, so its weight at the Fermi level can be too high."], "structure": {"origin_choice": 2, "cell": {"a": 4.264, "c": 10.579}, "sites": [["Sr", "2c", 0.25, 0.25, 0.2506], ["Rh", "2a", 0.75, 0.25, 0], ["Pd", "2c", 0.25, 0.25, 0.6335], ["Ge", "2b", 0.75, 0.25, 0.5], ["Ge", "2c", 0.25, 0.25, 0.8811]], "relaxed_in": "r²SCAN", "starting_structure": "a calculated one from the Open Quantum Materials Database"}, "values": {"filled_shells": {"Rh 4d": {"electrons_per_atom": 8.4, "centre_eV": -2.79, "lower_mark_eV": -4.6, "upper_mark_eV": -1.4}, "Pd 4d": {"electrons_per_atom": 9.3, "centre_eV": -3.54, "lower_mark_eV": -5.0, "upper_mark_eV": -1.9}, "Ge 4s": {"electrons_per_atom": 1.5, "centre_eV": -8.77, "lower_mark_eV": -10.4, "upper_mark_eV": -2.8}, "Ge 4p": {"electrons_per_atom": 2.9, "centre_eV": -3.23, "lower_mark_eV": -5.6, "upper_mark_eV": -0.6}}, "states_at_the_fermi_level_per_eV_per_atom": 0.35, "mean_states_per_eV_per_atom_in_ranges_from_the_fermi_level": {"−1.5 to 0 eV": 0.47, "−0.3 to 0 eV": 0.39, "0 to 0.3 eV": 0.35, "0 to 1.5 eV": 0.45}, "shares_at_the_fermi_level_percent": {"Ge 4p": 42, "Sr 4d": 18, "Rh 4d": 14, "Pd 4d": 14, "Ge 4s": 5, "the rest": 6}, "states_at_the_fermi_level_per_eV_per_atom_of_its_element": {"Sr 4d": 0.32, "Rh 4d": 0.26, "Pd 4d": 0.25, "Ge 4s": 0.047, "Ge 4p": 0.37}}, "ground_state": {"method": "r²SCAN", "program": "our DFT code", "energy_above_hull_meV_per_atom": 30, "magnetic_order": "none"}, "notes_on_the_results": {"notes": ["Within 1.5 eV of the Fermi level the density of states, per eV and atom and averaged over about 0.1 eV, is highest (0.76) at the lower end of that range. Within 1.5 eV of the Fermi level it is lowest (0.30) at the upper end of that range."]}, "run_times": {"this_property": ["Our DFT code, r²SCAN single point with density of states, 2 runs (10 atoms, 256 k-points, 1,792-point k-mesh for the density of states): 17 to 23 s each on 16 vCPUs (AMD EPYC).", "Of these, the runs added for the analysis of the shells (methods run: r²SCAN) used 4.5 vCPU-minutes.", "Of these, the runs added for the analysis of the Fermi level (methods run: r²SCAN) used 6.1 vCPU-minutes.", "A calculation may also rest on runs that weren't added for it."]}}